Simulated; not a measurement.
{"formula": "Co2Pd2O7", "space_group": "Fd-3m", "property": "magnetic moments under pressure", "method": {"name": "r²SCAN+U (U = 2.3 eV on Co), from cells of slightly less and more volume with the shape and atoms relaxed, at 0 K", "program": "dft", "known_error": "In our tests of r²SCAN on three strongly magnetic metals, the net moment's fall with pressure was within 12% of the measured one in two of them, but three times too small in YFe₂, and in 29 crystals whose d ln m/d ln V was 1 or more, another meta-GGA found no magnetic order in half, and typically differed by a factor of two in the rest."}, "notes": ["The remaining notes are on the crystal's structure and ground state.", "r²SCAN+U can choose the wrong magnetic order, or give one to a crystal that really has none."], "caution": "The crystal's structure or ground state is in some doubt; see the notes after the results.", "values": {"log_moment_slope_with_log_volume": 1.07, "hydrostatic_bulk_modulus_GPa": 179}, "structure": {"origin_choice": 2, "cell": {"a": 9.625}, "sites": [["Co", "16c", 0, 0, 0], ["Pd", "16d", 0.5, 0.5, 0.5], ["O", "8a", 0.125, 0.125, 0.125], ["O", "48f", 0.3997, 0.125, 0.125]], "relaxed_in": "r²SCAN+U (U = 2.3 eV on Co)", "starting_structure": "a calculated one from the Alexandria database"}, "ground_state": {"method": "r²SCAN+U", "program": "dft", "energy_above_hull_meV_per_atom": 136, "magnetic_order": "ferromagnetic"}, "notes_on_the_results": {"notes": ["With 2% less and more volume (steps of 0.02 in ln V), and the shape and atoms relaxed, in the same magnetic order, the pressure changes by +3.76 and −3.39 GPa, which is a bulk modulus of 179 GPa.", "The integral of the spin density's size, which is 0.56 μB per atom, changes by −2.16% when squeezed and by +2.12% when stretched, so d ln m/d ln V is 1.07. The net moment doesn't change.", "The remaining notes are on the crystal's structure and ground state.", "The Co ions lie on a symmetry axis and, by a rough count from the net moment, may have their d level partly filled, and no run started from a Jahn–Teller distortion that alternates from ion to ion. So r²SCAN+U could have missed a gap that needs such a distortion, or an order of the orbitals or charges.", "The crystal comes out as a metal with its U, which suits insulators: a U favours moments, and an order of charges or orbitals that would open a gap can be missed."]}, "run_times": {"this_property": ["r²SCAN+U relaxation in a fixed cell, 3 runs (22 atoms, 432 k-points, spin-polarised): from 9 s (2 steps) to 29 s (3 steps) on 16 vCPUs, summing to 50 s."]}}